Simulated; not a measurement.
{"formula": "CoTi2Te4", "space_group": "C2/m", "property": "orbital make-up of the electronic states", "method": {"name": "r²SCAN, with Löwdin's projections of the states", "program": "our DFT code", "known_error": "In our tests on 61 crystals, our DFT code and VASP agreed within 0.05 eV on a centre and 1 point on a share nine times in ten, but another choice of orbitals often changes a share by 10 to 60% of itself, and typically moves a centre by 0.1 eV, or by 0.3 for an early metal's d and 0.7 for a metal's p."}, "notes": ["Our DFT code projects the states on free atoms' orbitals, made orthogonal by Löwdin's method, and our own script averages over energy, so counts and shares are approximate.", "A shell's centre is the mean energy of the middle 80% of its filled states, over all its element's atoms, and its marks are the means around their 10% and 90% points. Its count includes its share of the bonds, so a formally empty shell has one too.", "Energies are from the Fermi level, and states are counted down to −12 eV, or −17 for Ti 3d, Te 5s and Te 5p. A shell may have gaps between its marks, so its centre is a mean and needn't be a level. Weight in a distant band can pull a mark far out, and the centre too.", "Densities of states are of both spins, and are converged to about 5%, except beside narrow peaks and in dips. Those at the Fermi level are averaged over about 0.1 eV, so beside a steep edge they take in its tail.", "The rest of the states lies in shells that aren't named, such as most elements' outer s, or in no orbital, as between the atoms. Most metals' empty p shells aren't projected on, so their neighbours' counts and shares take in part of that weight.", "These states are calculated without spin–orbit coupling, which would split Te 5p.", "The remaining notes are on the crystal's structure and ground state.", "r²SCAN can give a metal moments that are too large, or that the real one lacks, and can choose the wrong order.", "r²SCAN puts the magnetic metals Cr, Fe and Co too low in energy beside many of their compounds, so this crystal's energy above the hull may be too high."], "values": {"filled_shells": {"Co 3d": {"electrons_per_atom": 7.9, "centre_eV": -1.83, "lower_mark_eV": -3.9, "upper_mark_eV": -0.7}, "Ti 3d": {"electrons_per_atom": 2.9, "centre_eV": -2.09, "lower_mark_eV": -5.6, "upper_mark_eV": -0.2}, "Te 5s": {"electrons_per_atom": 1.8, "centre_eV": -11.62, "lower_mark_eV": -12.5, "upper_mark_eV": -9.1}, "Te 5p": {"electrons_per_atom": 4.5, "centre_eV": -3.32, "lower_mark_eV": -5.3, "upper_mark_eV": -1.3}}, "states_at_the_fermi_level_per_eV_per_atom": 0.54, "mean_states_per_eV_per_atom_in_ranges_from_the_fermi_level": {"−1.5 to 0 eV": 0.72, "−0.3 to 0 eV": 0.51, "0 to 0.3 eV": 0.42, "0 to 1.5 eV": 0.85}, "shares_at_the_fermi_level_percent": {"Ti 3d": 71, "Te 5p": 18, "Co 3d": 6, "Te 5s": 2, "the rest": 3}, "states_at_the_fermi_level_per_eV_per_atom_of_its_element": {"Co 3d": 0.21, "Ti 3d": 1.34, "Te 5s": 0.017, "Te 5p": 0.17}}, "structure": {"cell": {"a": 14.155, "b": 3.908, "c": 6.868, "beta": 118.91}, "sites": [["Co", "2a", 0, 0, 0], ["Ti", "4i", 0.2471, 0, 0.2811], ["Te", "4i", 0.1102, 0, 0.4504], ["Te", "4i", 0.3733, 0, 0.0379]], "relaxed_in": "r²SCAN", "starting_structure": "a calculated one from the Alexandria database"}, "ground_state": {"method": "r²SCAN", "program": "our DFT code", "energy_above_hull_meV_per_atom": 71, "magnetic_order": "ferromagnetic"}, "notes_on_the_results": {"notes": ["Within 1.5 eV of the Fermi level the density of states, per eV and atom and averaged over about 0.1 eV, is highest (1.39) at +1.25 eV. Within 1.5 eV of the Fermi level it is lowest (0.38) at −0.35 eV."]}, "run_times": {"this_property": ["Our DFT code, r²SCAN single point with density of states (7 atoms, 600 k-points, 3,564-point k-mesh for the density of states, spin-polarised): 2.2 min on 16 vCPUs (AMD EPYC)."]}}